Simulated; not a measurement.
{"formula": "Ni2ZrSn", "space_group": "Fm-3m", "property": "surface energy and work function", "of": {"face": "(1 0 0)", "termination": "half a plane of Ni, with ZrSn at 1.57 Å beneath it as cut"}, "method": {"name": "r²SCAN on a slab", "program": "dft", "known_error": "In our r²SCAN tests, work functions were 0.2 eV too low on average and up to 0.7 (37 faces of 16 crystals), and five elements' mean surface energies within 21% of measurement; compounds' are untested."}, "notes": ["The slab has no spin, so any moment that Ni would take up at the face is left out.", "The surface stress is rough: in our test on one face of a metal, it went from 0.8 to 1.9 N/m with the mesh and the thickness.", "The cut leaves half of one plane on each side, and a face that ends in a whole plane can have very different values.", "The cut breaks 20.4 Ni–Ni (3.13 Å), 20.4 Ni–Sn (2.71 Å), 20.4 Ni–Zr (2.71 Å) and 10.2 Zr–Sn (3.13 Å) bonds per nm², for the two new faces together.", "The slab is bare and stoichiometric. A learned potential (PET-OMat) chose its cut and starting positions, from which r²SCAN relaxed it. A reconstruction may have been missed, and no other thickness was tried.", "The values leave out spin–orbit coupling.", "The remaining notes are on the crystal's structure and ground state.", "A real form can lie above another if it is made at high pressure or temperature. DFT can also misrank two forms, as r²SCAN puts rutile above anatase, and hcp Co above bcc."], "structure": {"cell": {"a": 6.264}, "sites": [["Ni", "8c", 0.25, 0.25, 0.25], ["Zr", "4a", 0, 0, 0], ["Sn", "4b", 0.5, 0.5, 0.5]], "relaxed_in": "r²SCAN", "starting_structure": "a measured one from the Crystallography Open Database", "slab": {"atoms": 40, "thickness_A": 15.7, "surface_cell": {"a": 4.43, "b": 8.86, "gamma": 90.0}}}, "values": {"surface_energy_J_per_m2": 1.94, "work_function_eV": 4.24, "tensile_surface_stress_averaged_over_directions_N_per_m": 1.1, "outer_atoms_move_out_from_slab_middle_A": {"Ni": -0.36}}, "ground_state": {"method": "r²SCAN", "program": "dft", "energy_above_hull_meV_per_atom": 76, "magnetic_order": "none"}, "notes_on_the_results": {"notes": ["Another cut of this face gives 1.91 J/m², as the mean of its two sides.", "The remaining notes are on the crystal's structure and ground state.", "Another structure of this formula, one from Alexandria in space group P6_3/mmc, lies 31 meV per atom below the crystal."]}, "run_times": {"this_property": ["The learned potential PET-OMat, first guess at the structure, which DFT may not use (4 atoms): 10 s on 4 vCPUs (AMD EPYC).", "The learned potential PET-OMat, screening and relaxations of candidate slabs, 3 runs (at most 112 atoms): from 24 s (1 face) to 1.9 min (8 faces) on 16 vCPUs (AMD EPYC), summing to 2.8 min.", "r²SCAN relaxation in a fixed cell, 5 runs (cell with vacuum): from 23 s (16 atoms, 81 k-points, 5 steps) to 53 s (40 atoms, 45 k-points, 5 steps) on 16 vCPUs (AMD EPYC), summing to 2.9 min.", "r²SCAN single point, 7 runs: from 13 s (16 atoms, 169 k-points, cell with vacuum) to 59 s (40 atoms, 91 k-points, cell with vacuum) on 16 vCPUs (AMD EPYC), summing to 4.1 min.", "r²SCAN single point, 3 runs (4 atoms): from 25 s (3,042 k-points) to 57 s (3,510 k-points) on 4 vCPUs (AMD EPYC), summing to 1.9 min.", "Together these used 2.7 vCPU-hours.", "These runs were for 5 cuts of its faces together."]}}